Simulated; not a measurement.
{"formula": "Sr2ZrF8", "space_group": "C2/m", "property": "relaxed structure and formation energy", "method": {"name": "r²SCAN", "program": "our DFT code", "known_error": "On oxides and halides in our tests, it missed measured formation enthalpies by 0.07 eV per atom and volumes by 1% on average. Its competing phases and elements may have used any of our builds. Put on one zero, their energies agreed within 0.13 meV per atom in nine of ten, but about one magnetic run in fifty ended in another state."}, "notes": ["A learned potential took the relaxation's first steps, and DFT finished it. No distortion of lower symmetry was looked for, except any that an order of spins or orbitals brings, so the crystal may be unstable against one.", "The hull is built from a list of measured and predicted phases of these elements, in the same method. Most of those were relaxed by a learned potential and then loosely by DFT, which in a few left the potential's cell as it was.", "In our tests the cohesive energies of 22 transition metals missed by 0.4 eV per atom on average, and a compound carries its elements' errors in proportion.", "A label such as F1 counts that element's sites, in the structure's order.", "The formation energy is relative to fcc Sr (ferromagnetic in r²SCAN, unlike the real metal; the moments lower that metal by about 8 meV per Sr atom), ω-Zr (lower in r²SCAN than its usual form) and F₂ molecules.", "Our list of phases has no other structure of this formula, so none was compared.", "The gap of a halide in r²SCAN is typically 25 to 35% too narrow, by our tests."], "structure": {"cell": {"a": 15.618, "b": 3.863, "c": 5.097, "beta": 106.52}, "sites": [["Sr", "4i", 0.3292, 0, 0.3217], ["Zr", "2a", 0, 0, 0], ["F", "4i", 0.0889, 0, 0.3816], ["F", "4i", 0.1209, 0, 0.9194], ["F", "4i", 0.2718, 0, 0.7425], ["F", "4i", 0.4844, 0, 0.2061]], "relaxed_in": "r²SCAN", "before_relaxation": {"source": "a calculated one from the Alexandria database", "space_group": "C2/m", "cell": {"a": 15.958, "b": 3.891, "c": 5.219, "beta": 105.95}, "sites": [["Sr", "4i", 0.3305, 0, 0.3298], ["Zr", "2a", 0, 0, 0], ["F", "4i", 0.0883, 0, 0.3754], ["F", "4i", 0.1197, 0, 0.9141], ["F", "4i", 0.2687, 0, 0.7327], ["F", "4i", 0.4842, 0, 0.2038]]}}, "values": {"formation_energy_eV_per_atom": -4.13, "energy_above_hull_meV_per_atom": 66, "cohesive_energy_eV_per_atom": 5.61, "band_gap_eV": 6.2, "gap_is_direct": false, "least_direct_gap_eV": 6.23, "density_g_per_cm3": 4.71, "volume_Å3_per_atom": 13.4, "magnetic_order": "none", "dimensions_of_bonding": 3, "is_polar": false, "nearest_neighbours_Å": {"Zr–F": 2.04, "Sr–F": 2.46}, "neighbours": {"Sr": "9 F at 2.46 to 2.83 Å [1 more F at 3.21 Å]", "Zr": "8 F (4 at 2.04 and 4 at 2.24 Å) [ZrF₈ cube]", "F1": "1 Zr at 2.04 Å and 2 Sr at 2.56 Å", "F2": "1 Zr at 2.04 Å and 2 Sr at 2.53 Å", "F3": "4 Sr (2 at 2.46, 1 at 2.55 and 1 at 2.83 Å)", "F4": "2 Zr at 2.24 Å (119° apart) and 1 Sr at 2.65 Å"}, "shortest_distances_of_other_pairs_Å": {"Sr–Sr": 3.86, "Zr–Zr": 3.86}, "lowest_mixture_of_other_formulas": [{"formula": "Sr5Zr3F22", "space_group": "P2_12_12", "share_of_atoms": 0.909, "formation_energy_eV_per_atom": -4.192, "structure_is_from": "the Materials Project"}, {"formula": "SrF2", "space_group": "Fm-3m", "share_of_atoms": 0.091, "formation_energy_eV_per_atom": -4.24, "structure_is_from": "the Materials Project"}], "energy_above_that_mixture_meV_per_atom": 66}, "repeats": [{"of": "relaxation and ground state", "report": ["VASP relaxed Sr₂ZrF₈ again in r²SCAN, from our DFT code's structure but with its own starting spins, with VASP's own PAW files and energies of the elements. Our DFT code's values are in brackets.", "It has space group C2/m, with a = 15.616 Å (15.618 Å), b = 3.862 Å (3.863 Å), c = 5.099 Å (5.097 Å), β = 106.53° (106.52°), and no atom shifted by more than 0.004 Å within the cell.", "Formation energy: −4.143 eV per atom (−4.130).", "Volume: 13.40 Å³ per atom (13.40).", "Gap: 6.19 eV (6.20)."], "run_times": {"this_calculation": ["The learned potential PET-OMat, finite-difference Hessian to precondition DFT's relaxation (11 atoms): 7 s on 4 vCPUs (Intel Xeon)."]}}], "notes_on_the_results": {"notes": ["Through its 9 F, Sr shares faces with 2 Sr, edges with 4 Sr and 2 Zr, and corners with 2 Sr and 2 Zr. Through its 8 F, Zr shares edges with 4 Sr and 2 Zr, and corners with 4 Sr.", "No moments survive from a start with parallel spins.", "The band gap is indirect, from Γ to the zone-boundary point k = (0, 0, 0.5). The least direct gap lies at Γ. Here k is in the reciprocal axes of the conventional cell."]}, "run_times": {"relaxation_and_ground_state": ["The learned potential PET-MAD, first guess at the structure, which DFT may not use (11 atoms): 15 s on 4 vCPUs (AMD EPYC).", "Our DFT code, r²SCAN single point, 2 runs (11 atoms): 11 s (72 k-points, spin-polarised) and 15 s (240 k-points) on 4 vCPUs (AMD EPYC).", "Our DFT code, r²SCAN relaxation (11 atoms, 72 k-points, 7 steps): 18 s on 4 vCPUs (AMD EPYC).", "Our DFT code, r²SCAN single point with band energies (11 atoms, 72 k-points, bands at 146 k-points): 7 s on 16 vCPUs (AMD EPYC).", "Our DFT code, r²SCAN single point with band energies (11 atoms, 72 k-points, bands at 48 k-points): 11 s on 4 vCPUs (AMD EPYC).", "Together these used 6.5 vCPU-minutes."]}}